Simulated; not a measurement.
{"formula": "InSbF6", "space_group": "C2/m", "property": "phonon spectrum", "method": {"name": "harmonic phonons by finite displacements in r²SCAN", "program": "Our DFT code for the forces and phonopy 4.13 for the dynamical matrices, with our own scripts for the force constants, their interpolation and the sums", "known_error": "In our tests of r²SCAN, 11 of 136 crystals with a measured structure had an imaginary mode, and in 7 crystals whose lowest mode was at 20i to 73i cm⁻¹, VASP's lay within 9 cm⁻¹ of it. Those tests had phonopy's usual interpolation, and not this one, which hasn't been tested against measurement. It's least sure for the softest sound waves, which it can make too stiff or too soft, above all in layers, chains or molecules."}, "notes": ["The force constants are from frozen waves at 6 distinct wavevectors, on a superlattice that is at least 11 Å across.", "The LO–TO splitting is from Born charges and ε∞ found by perturbation theory in our DFT code with r²SCAN.", "The zone's boundary is listed only where a wave doubles the cell.", "A negative frequency is an imaginary one.", "Wavevectors q are in the reciprocal axes of the conventional cell.", "The values leave out spin–orbit coupling.", "The remaining notes are on the crystal's structure and ground state.", "The gap of a halide in r²SCAN is typically 25 to 35% too narrow, by our tests."], "caution": "Some of these results are doubtful; see the notes after them.", "values": {"has_imaginary_modes": true, "most_imaginary_frequency_cm-1": -85, "most_imaginary_at": "q = (1, 0, 1/2)", "highest_frequency_cm-1": 556, "optical_frequencies_at_gamma_cm-1": [-29, 86, 88, 93, 105, 133, 134, 140, 149, 182, 203, 210, 216, 218, 221, 360, 366, 366, 387, 393, 553], "frequencies_at_zone_boundary_cm-1": {"q = (1, 0, 1/2)": [-85, 30, 55, 63, 87, 97, 106, 114, 131, 133, 162, 163, 194, 195, 203, 213, 214, 252, 258, 261, 448, 454, 517, 554], "q = (1/2, 1/2, 1/2)": [-84, -33, -24, 59, 65, 78, 93, 99, 106, 122, 128, 129, 154, 176, 221, 239, 249, 282, 366, 369, 374, 389, 511, 533], "q = (1, 0, 0)": [-81, -30, -26, -20, 58, 64, 74, 108, 109, 121, 132, 142, 160, 182, 202, 246, 250, 290, 367, 369, 374, 394, 498, 540], "q = (0, 0, 1/2)": [-77, -30, 55, 74, 75, 109, 113, 118, 135, 140, 146, 154, 170, 191, 209, 211, 227, 251, 259, 270, 448, 453, 515, 554], "q = (1/2, 1/2, 0)": [-73, -42, 40, 70, 90, 96, 121, 124, 128, 135, 147, 166, 177, 188, 203, 222, 227, 243, 255, 267, 448, 454, 520, 556]}, "dispersion_cm-1": {"(ζ, 0, 0)": {"ζ = 0": [-29, 0, 0, 0, 86, 88, 94, 105, 133, 140, 149, 155, 182, 203, 210, 216, 221, 258, 360, 366, 387, 393, 517, 553], "ζ = 1/4*": [-30, 12, 14, 40, 80, 83, 92, 107, 127, 136, 141, 172, 183, 190, 210, 222, 229, 251, 357, 368, 374, 391, 525, 554], "ζ = 1/2*": [-31, 17, 18, 44, 58, 68, 99, 109, 119, 122, 142, 171, 175, 185, 215, 235, 235, 247, 347, 369, 370, 389, 529, 550], "ζ = 3/4*": [-64, -31, -17, 17, 57, 64, 93, 104, 112, 119, 136, 154, 164, 184, 204, 244, 246, 274, 359, 368, 370, 391, 513, 544], "ζ = 1": [-81, -30, -26, -20, 58, 64, 74, 108, 109, 121, 132, 142, 160, 182, 202, 246, 250, 290, 367, 369, 374, 394, 498, 540]}, "(0, ζ, 0)": {"ζ = 0": [-29, 0, 0, 0, 86, 90, 93, 106, 133, 134, 149, 165, 182, 203, 216, 218, 221, 236, 360, 366, 387, 393, 532, 553], "ζ = 1/4*": [-39, 19, 30, 54, 79, 87, 95, 114, 133, 139, 141, 173, 188, 190, 204, 219, 226, 237, 301, 367, 376, 433, 531, 555], "ζ = 1/2*": [-66, -30, 42, 78, 79, 87, 92, 115, 126, 144, 146, 160, 182, 197, 201, 207, 228, 248, 274, 359, 370, 452, 529, 549], "ζ = 3/4*": [-67, -56, 53, 58, 64, 74, 81, 102, 117, 126, 144, 156, 166, 176, 199, 233, 250, 271, 316, 362, 372, 434, 511, 542], "ζ = 1": [-81, -30, -26, -20, 58, 64, 74, 108, 109, 121, 132, 142, 160, 182, 202, 246, 250, 290, 367, 369, 374, 394, 498, 540]}, "(0, 0, ζ)": {"ζ = 0": [-29, 0, 0, 0, 86, 88, 93, 105, 134, 140, 149, 150, 182, 203, 210, 217, 221, 248, 364, 366, 387, 393, 522, 553], "ζ = 1/8*": [-27, 21, 21, 27, 81, 89, 99, 105, 130, 137, 140, 169, 178, 195, 213, 214, 227, 246, 341, 342, 406, 412, 520, 554], "ζ = 1/4*": [-23, 10, 37, 49, 80, 83, 103, 116, 125, 137, 142, 169, 180, 186, 210, 214, 230, 242, 305, 311, 428, 433, 517, 555], "ζ = 3/8*": [-62, -26, 49, 67, 78, 100, 106, 120, 128, 145, 145, 159, 169, 192, 211, 212, 226, 247, 273, 284, 443, 448, 515, 554], "ζ = 1/2": [-77, -30, 55, 74, 75, 109, 113, 118, 135, 140, 146, 154, 170, 191, 209, 211, 227, 251, 259, 270, 448, 453, 515, 554]}}, "density_of_states": {"bin_width_cm-1": 40, "percent_of_modes": [4, 10, 13, 14, 10, 10, 7, 3, 3, 4, 4, 1, 1, 8], "percent_imaginary": 7.3}, "mean_frequency_cm-1": null, "zero_point_energy_meV_per_atom": null, "vibrational_entropy_J_per_K_mol_atoms": null, "isochoric_heat_capacity_J_per_K_mol_atoms": null}, "structure": {"cell": {"a": 10.027, "b": 6.043, "c": 5.787, "beta": 125.07}, "sites": [["In", "2a", 0, 0, 0], ["Sb", "2d", 0, 0.5, 0.5], ["F", "4i", 0.243, 0, 0.1372], ["F", "8j", 0.0526, 0.2437, 0.2955]], "relaxed_in": "r²SCAN", "starting_structure": "a calculated one from the Alexandria database"}, "ground_state": {"method": "r²SCAN", "program": "our DFT code", "energy_above_hull_meV_per_atom": 97, "magnetic_order": "none"}, "notes_on_the_results": {"notes": ["For the interpolation, each force constant, apart from the dipoles' part, which is summed by Ewald's method, is shared among its pair's periodic images, with weights that fall as the seventh power of their distance, and the shares are then adjusted to meet Born and Huang's conditions of rotational invariance and zero stress. That leaves the modes at the superlattice's own wavevectors as they were calculated.", "There are imaginary modes at 6 of the 6 wavevectors that were calculated. The lowest calculated mode is 85i cm⁻¹ at q = (1, 0, 1/2). It has 99% of its kinetic energy on F. F moves furthest. So the crystal would distort at 0 K, unless zero-point motion prevents it. Heat can make such a structure stable, which harmonic phonons can't show.", "The optical frequencies at Γ are without the shift of the longitudinal modes, which takes none above the highest.", "The sums over the modes don't count as values, since they need every mode to be real. With every imaginary mode, which is 7.3% of all, taken as a real one of the same size, the sums over the zone give a mean frequency of 205 cm⁻¹, a zero-point energy of 38.1 meV per atom, and at 298 K an entropy of 33.8 and a heat capacity of 22.4 J/(K·mol of atoms). The lowest gap in the spectrum runs from 454 to 498 cm⁻¹.", "The dispersion's lines are in the reciprocal axes of the conventional cell, and run from Γ up to the wave that doubles the primitive cell. A point with * is interpolated, which is least sure for the lowest branches, and can make a real mode imaginary, or an imaginary one real. At ζ = 0 the longitudinal modes have their shift for that direction."]}, "run_times": {"this_property": ["Our DFT code, r²SCAN single point, 69 runs: from 11 s (8 atoms, 128 k-points) to 29 s (16 atoms, 64 k-points) on 4 vCPUs (AMD EPYC), summing to 27 min.", "Our DFT code, r²SCAN DFPT permittivity and Born charges with their ground state (8 atoms, 4×4×4 k-mesh, further k-points of its own for the field's response): 10 s on 16 vCPUs (AMD EPYC).", "phonopy, phonon spectrum and thermal properties from given force constants (8 atoms): 2 s on 4 vCPUs (Intel Xeon).", "phonopy, phonon spectrum and thermal properties from given force constants (8 atoms): 14 s on 1 vCPU (Intel Xeon).", "phonopy, phonon density of states from given force constants (8 atoms): 5 s on 1 vCPU (Intel Xeon).", "phonopy, phonon dispersion from given force constants (8 atoms): 1 s on 1 vCPU (Intel Xeon).", "Together these used 1.8 vCPU-hours."]}}